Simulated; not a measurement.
{"formula": "LaSnB12", "space_group": "Fm-3m", "property": "relaxed structure and formation energy", "method": {"name": "r²SCAN", "program": "dft", "known_error": "On alloys and other crystals with few anions or none in our tests, it missed measured formation enthalpies by 0.05 eV per atom and volumes by 1.5% on average. Its competing phases and elements may have used any of our builds. Put on one zero, their energies agreed within 0.13 meV per atom in nine of ten, but about one magnetic run in fifty ended in another state."}, "notes": ["A learned potential took the relaxation's first steps, and DFT finished it. No distortion of lower symmetry was looked for, except any that an order of spins or orbitals brings, so the crystal may be unstable against one.", "The values with spin–orbit coupling rest on a further run, with no atom moved. All the others leave it out.", "The hull is built from a list of measured and predicted phases of these elements, in the same method. Most of those were relaxed by a learned potential and then loosely by DFT, which in a few left the potential's cell as it was.", "The states at the Fermi level are averaged over about 0.1 eV.", "Our list of phases has no other structure of this formula, so none was compared.", "r²SCAN puts grey tin, the reference for Sn, about 0.1 eV per atom too far below white tin, the metal (against the real difference in Mehl et al., arXiv:2010.07168). So a metal's formation energy can be about 0.1 eV too high for each Sn atom, as our fit to measured intermetallics also finds, with a wide scatter. That changes its energy above the hull only where elemental Sn is a competing phase."], "structure": {"cell": {"a": 8.344}, "sites": [["La", "4a", 0, 0, 0], ["Sn", "4b", 0.5, 0.5, 0.5], ["B", "48g", 0.1005, 0.25, 0.25]], "relaxed_in": "r²SCAN", "before_relaxation": {"source": "a calculated one from the Alexandria database", "space_group": "Fm-3m", "cell": {"a": 8.355}, "sites": [["La", "4a", 0, 0, 0], ["Sn", "4b", 0.5, 0.5, 0.5], ["B", "48g", 0.1004, 0.25, 0.25]]}}, "values": {"formation_energy_eV_per_atom": -0.199, "energy_above_hull_meV_per_atom": 115, "cohesive_energy_eV_per_atom": 6.02, "band_gap_eV": 0.0, "states_at_fermi_level_per_eV_per_atom": 0.08, "unenhanced_sommerfeld_coefficient_mJ_per_K2_per_mol_of_atoms": 0.2, "density_g_per_cm3": 4.43, "volume_Å3_per_atom": 10.37, "magnetic_order": "none", "formation_energy_with_spin_orbit_eV_per_atom": -0.197, "band_gap_with_spin_orbit_eV": 0.0, "states_at_fermi_level_with_spin_orbit_per_eV_per_atom": 0.08, "dimensions_of_bonding": 3, "is_polar": false, "nearest_neighbours_Å": {"B–B": 1.68, "La–B": 3.07, "Sn–B": 3.07}, "neighbours": {"La": "24 B at 3.07 Å", "Sn": "24 B at 3.07 Å", "B": "5 B (1 at 1.68 and 4 at 1.76 Å), 2 La at 3.07 Å and 2 Sn at 3.07 Å"}, "lowest_mixture_of_other_formulas": [{"formula": "LaB6", "space_group": "Pm-3m", "share_of_atoms": 0.5, "formation_energy_eV_per_atom": -0.628, "structure_is_from": "the Materials Project"}, {"formula": "B", "share_of_atoms": 0.429}, {"formula": "Sn", "share_of_atoms": 0.071}], "energy_above_that_mixture_meV_per_atom": 115}, "notes_on_the_results": {"notes": ["The formation energy is relative to double hcp La, grey Sn and α-rhombohedral B.", "No moments survive from a start with parallel spins."]}, "run_times": {"relaxation_and_ground_state": ["The learned potential PET-MAD, first guess at the structure, which DFT may not use (14 atoms): 11 s on 4 vCPUs (AMD EPYC).", "r²SCAN single point, 3 runs (14 atoms): from 5 s (4×4×4 k-mesh, spin-polarised) to 6 s (6×6×6 k-mesh, spin-polarised, light settings) on 4 vCPUs (AMD EPYC), summing to 16 s.", "r²SCAN relaxation, 2 runs (14 atoms): 3 s (9×9×9 k-mesh, 2 steps) and 5 s (7×7×7 k-mesh, 5 steps) on 16 vCPUs.", "r²SCAN single point with band energies (14 atoms, 7×7×7 k-mesh, bands at 68 k-points): 9 s on 4 vCPUs (AMD EPYC).", "r²SCAN single point with density of states (14 atoms, 5×5×5 k-mesh, 10×10×10 k-mesh for the density of states): 7 s on 4 vCPUs (AMD EPYC).", "r²SCAN+SOC single point with density of states (14 atoms, 5×5×5 k-mesh, 10×10×10 k-mesh for the density of states): 7 s on 16 vCPUs (Intel Xeon).", "Together these used 6.9 vCPU-minutes."]}}